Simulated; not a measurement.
{"formula": "CaCoAuP", "space_group": "P4/nmm", "property": "relaxed structure and formation energy", "method": {"name": "r²SCAN", "program": "dft", "known_error": "On magnetic metals in our tests, it missed measured formation enthalpies by 0.08 eV per atom and volumes by 2% on average. Its competing phases and elements may have used any of our builds. Put on one zero, their energies agreed within 0.13 meV per atom in nine of ten, but about one magnetic run in fifty ended in another state."}, "notes": ["A learned potential took the relaxation's first steps, and DFT finished it. No distortion of lower symmetry was looked for, except any that an order of spins or orbitals brings, so the crystal may be unstable against one.", "The values with spin–orbit coupling rest on a further run, with no atom moved and the spins started along c. All the others leave it out.", "The hull is built from a list of measured and predicted phases of these elements, in the same method. Most of those were relaxed by a learned potential and then loosely by DFT, which in a few left the potential's cell as it was.", "In our tests the cohesive energies of 22 transition metals missed by 0.4 eV per atom on average, and a compound carries its elements' errors in proportion.", "The states at the Fermi level are averaged over about 0.1 eV.", "Our list of phases has no other structure of this formula, so none was compared.", "r²SCAN puts the magnetic metals Cr, Fe and Co too low in energy beside many of their compounds, so one that has been made can seem unstable, most of all where that element is among its competing phases. In our tests, the formation energies of CoSb, Co₂P, Zr₂Co, HfCo₂, FeGe, FeSi and Cr₃Si lay about 0.1 to 0.2 eV per atom above measured ones, but those of Pt's alloys with Cr or Fe (CrPt₃, FePt, FePt₃ and Fe₃Pt) lay about as far below.", "r²SCAN can give a metal moments that are too large, or that the real one lacks, and can choose the wrong order."], "caution": "Some of these results are doubtful; see the notes after them.", "values": {"formation_energy_eV_per_atom": -0.774, "energy_above_hull_meV_per_atom": 48, "cohesive_energy_eV_per_atom": 4.18, "band_gap_eV": 0.0, "states_at_fermi_level_per_eV_per_atom": 0.5, "unenhanced_sommerfeld_coefficient_mJ_per_K2_per_mol_of_atoms": 1.18, "density_g_per_cm3": 7.51, "volume_Å3_per_atom": 18.08, "magnetic_order": "antiferromagnetic", "kind_of_order_is_decided_in_this_method": false, "net_moment_μB_per_formula_unit": 0.0, "formation_energy_with_spin_orbit_eV_per_atom": -0.777, "band_gap_with_spin_orbit_eV": 0.0, "states_at_fermi_level_with_spin_orbit_per_eV_per_atom": 0.5, "dimensions_of_bonding": 3, "is_polar": false, "nearest_neighbours_Å": {"Co–P": 2.21, "Au–Au": 2.7, "Ca–P": 3.02}, "neighbours": {"Ca": "4 P at 3.02 Å, 4 Au at 3.13 Å and 4 Co at 3.14 Å [1 more P at 3.62 Å]", "Co": "4 P at 2.21 Å and 4 Co at 2.70 Å [CoP₄ tetrahedron, angles 105 to 119°]", "Au": "4 Au at 2.70 Å and 4 Ca at 3.13 Å", "P": "4 Co at 2.21 Å and 4 Ca at 3.02 Å"}, "shortest_distances_of_other_pairs_Å": {"Ca–Ca": 3.81}, "lowest_mixture_of_other_formulas": [{"formula": "CaCo2P2", "space_group": "I4/mmm", "share_of_atoms": 0.625, "formation_energy_eV_per_atom": -0.858, "structure_is_from": "the Materials Project"}, {"formula": "CaAu2", "space_group": "Imma", "share_of_atoms": 0.375, "formation_energy_eV_per_atom": -0.763, "structure_is_from": "the Materials Project"}], "energy_above_that_mixture_meV_per_atom": 48}, "structure": {"origin_choice": 2, "cell": {"a": 3.813, "c": 9.95}, "sites": [["Ca", "2c", 0.25, 0.25, 0.2503], ["Co", "2a", 0.75, 0.25, 0], ["Au", "2b", 0.75, 0.25, 0.5], ["P", "2c", 0.25, 0.25, 0.8867]], "relaxed_in": "r²SCAN", "before_relaxation": {"source": "a calculated one from the Alexandria database", "space_group": "P4/nmm", "origin_choice": 2, "cell": {"a": 3.827, "c": 10.089}, "sites": [["Ca", "2c", 0.25, 0.25, 0.249], ["Co", "2a", 0.75, 0.25, 0], ["Au", "2b", 0.75, 0.25, 0.5], ["P", "2c", 0.25, 0.25, 0.8843]]}}, "notes_on_the_results": {"notes": ["Through its 4 P, Ca shares edges with 4 Ca and 4 Co, and corners with 4 Ca (Ca–P–Ca 126°) and 8 Co. Through its 4 P, Co shares edges with 4 Ca and 4 Co, and corners with 8 Ca and 4 Co (Co–P–Co 119°). That count leaves out Au.", "The formation energy is relative to fcc Ca, ferromagnetic fcc Co (lower in r²SCAN than its usual form), fcc Au and black P (measured enthalpies usually start from red P or else from white P, which lies higher).", "The magnetic order is undecided, since the lowest states are too close to rank with confidence."]}, "run_times": {"relaxation_and_ground_state": ["The learned potential PET-OMat, first guess at the structure, which DFT may not use (8 atoms): 7 s on 4 vCPUs (Intel Xeon).", "r²SCAN single point, 11 runs: from 8 s (8 atoms, 300 k-points, light settings) to 50 s (16 atoms, 162 k-points, spin-polarised, light settings) on 4 vCPUs (AMD EPYC), summing to 4.2 min.", "r²SCAN single point, 12 runs (spin-polarised): from 12 s (16 atoms, 150 k-points, light settings) to 75 s (32 atoms, 128 k-points, light settings) on 16 vCPUs (AMD EPYC), summing to 7.2 min.", "r²SCAN relaxation, 5 runs (spin-polarised): from 11 s (8 atoms, 256 k-points, 4 steps) to 2.2 min (32 atoms, 64 k-points, 7 steps) on 16 vCPUs (AMD EPYC), summing to 5.0 min.", "r²SCAN single point (8 atoms, 300 k-points, spin-polarised, light settings): 72 s on 4 vCPUs (AMD EPYC).", "r²SCAN single point with band energies (16 atoms, 392 k-points, bands at 111 k-points, spin-polarised): 60 s on 16 vCPUs (AMD EPYC).", "r²SCAN single point with density of states (16 atoms, 98 k-points, 784-point k-mesh for the density of states, spin-polarised): 27 s on 16 vCPUs (AMD EPYC).", "r²SCAN+SOC single point with density of states (16 atoms, 98 k-points, 784-point k-mesh for the density of states): 80 s on 16 vCPUs (AMD EPYC).", "Together these used 4.4 vCPU-hours."]}}